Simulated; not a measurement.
{"material": "amorphous Ta₀.₉Si₀.₁O₂.₄₅ on SiGe", "family": "amorphous insulators on silicon, germanium and other cubic channels", "design": {"channel": "SiGe", "host": "Ta", "guest": "Si", "share": 0.1, "nitrogen": 0}, "what": "one cell of amorphous Ta₀.₉Si₀.₁O₂.₄₅", "formula": "Ta26O71Si3", "method": "Quenched from the melt with the learned potential PET-MAD, which also gave the vibrations, and relaxed with its cell in r²SCAN (our DFT code). The gap with vibrations is from one snapshot, so its difference from the gap at rest is noisy. A gap is at Γ. It passes over one filled level for every 20 anions, and up to as many empty ones that are spread over fewer than ten atoms. The optical permittivity is from r²SCAN in VASP.", "check_against_measurements": {"summary": "This method failed its check, against internal photoemission from one group on 12 channels and photoemission from seven groups on silicon. Between channels, a change in the insulator's conduction edge over the channel's valence edge was 0.68 eV off (root mean square), where 0.5 was allowed and predicting no change gives 0.70. A change of insulator was 0.69 eV off for electrons, against 0.64, and 0.87 for holes, against 0.92. Without silica, both were about twice as far off as predicting no change. Against internal photoemission, the conduction edges of insulators other than silica lay 0.5 eV too low on silicon, on average, and 0.5 eV too high on germanium. Barriers for holes were 0.7 eV too high on average, and Al₂O₃'s and HfO₂'s on silicon 0.9 to 2.3 eV too high. Nine of the alloy channels weren't compared, SiGe among them. The channel's gap, which the barrier for electrons subtracts, is unchecked, as are the density, the permittivity and the bonds.", "properties": {}}, "caveats": ["By our own rule, a cell is partly crystallised if its cations' strongest Bragg peak is over half a perfect crystal's. Glassy ones have 0.15 to 0.4 of it, and some lie between.", "The hybrid's gaps of these glasses can miss those of real films by about 2 eV either way. Silica's is 9.9 eV against a measured 8.9 (Afanas'ev and Stesmans, 2000)."], "quench_ps": 13.8, "partly_crystallised": false, "density_g_cm3": 6.158, "optical_permittivity_zz": 3.654, "gap_ev": {"r2scan": 4.129, "hse06": 5.205, "dielectric_dependent_pbe0": 6.194, "dielectric_dependent_pbe0_with_vibrations": 5.875}, "cations": {"Si": {"anions_around": 4.0, "median_bond_angstrom": 1.63}, "Ta": {"anions_around": 5.462, "median_bond_angstrom": 1.947}}, "largest_force_left_ev_angstrom": 0.049, "structure_from_learned_potential": {"lattice_angstrom": [[11.634, 0.0, 0.0], [0.0, 11.634, 0.0], [0.0, 0.0, 11.634]], "sites_fractional": [["O", 0.1217, 0.3746, 0.6232], ["Ta", 0.1981, 0.7306, 0.7068], ["O", 0.8759, 0.5572, 0.7434], ["O", 0.535, 0.661, 0.983], ["Ta", 0.2236, 0.3574, 0.3119], ["O", 0.9454, 0.0405, 0.0862], ["O", 0.3419, 0.2822, 0.6667], ["Ta", 0.9934, 0.4362, 0.1608], ["O", 0.1745, 0.7056, 0.1696], ["O", 0.9385, 0.833, 0.919], ["Ta", 0.0102, 0.4994, 0.6569], ["O", 0.8965, 0.4396, 0.0122], ["O", 0.271, 0.3933, 0.4555], ["O", 0.4646, 0.0285, 0.5717], ["O", 0.4871, 0.21, 0.0499], ["Ta", 0.4106, 0.5761, 0.889], ["Ta", 0.0556, 0.1395, 0.4315], ["Ta", 0.8561, 0.9489, 0.9969], ["O", 0.3189, 0.6063, 0.0178], ["Ta", 0.5546, 0.0968, 0.45], ["O", 0.2489, 0.0753, 0.7058], ["O", 0.4586, 0.2217, 0.4816], ["O", 0.7755, 0.8971, 0.1227], ["Si", 0.7789, 0.5141, 0.9996], ["O", 0.3283, 0.2519, 0.2338], ["O", 0.9111, 0.0169, 0.7598], ["O", 0.816, 0.238, 0.6789], ["O", 0.0241, 0.4111, 0.8092], ["O", 0.6403, 0.7374, 0.2633], ["O", 0.9205, 0.2226, 0.4557], ["O", 0.0465, 0.0895, 0.5942], ["O", 0.4783, 0.5451, 0.1955], ["Ta", 0.4438, 0.1498, 0.1944], ["O", 0.5403, 0.5752, 0.7699], ["O", 0.7857, 0.6725, 0.4389], ["O", 0.4124, 0.0584, 0.3403], ["O", 0.0791, 0.1678, 0.8516], ["O", 0.6046, 0.6643, 0.5403], ["O", 0.7286, 0.3446, 0.3771], ["O", 0.273, 0.7647, 0.56], ["Ta", 0.5826, 0.3239, 0.9715], ["Ta", 0.0049, 0.2998, 0.9158], ["Si", 0.3296, 0.7541, 0.433], ["O", 0.0631, 0.6707, 0.7958], ["O", 0.0104, 0.0135, 0.3458], ["O", 0.0787, 0.4433, 0.2962], ["O", 0.033, 0.7156, 0.3481], ["O", 0.6925, 0.4397, 0.9225], ["Ta", 0.9241, 0.745, 0.4624], ["Ta", 0.5797, 0.6473, 0.1379], ["O", 0.3041, 0.6415, 0.3573], ["O", 0.9869, 0.6483, 0.5716], ["O", 0.2682, 0.4698, 0.2002], ["O", 0.6925, 0.1607, 0.4978], ["O", 0.1156, 0.2316, 0.3141], ["O", 0.8032, 0.104, 0.2592], ["O", 0.6179, 0.2318, 0.8417], ["Ta", 0.4398, 0.9, 0.2807], ["Ta", 0.7914, 0.3069, 0.5315], ["O", 0.8221, 0.8632, 0.3543], ["O", 0.9766, 0.6015, 0.1577], ["O", 0.8848, 0.3337, 0.2141], ["Si", 0.0421, 0.7161, 0.2074], ["O", 0.1299, 0.882, 0.7353], ["O", 0.2232, 0.1349, 0.4798], ["O", 0.3203, 0.7073, 0.8004], ["O", 0.4709, 0.7791, 0.4218], ["Ta", 0.2772, 0.4283, 0.6325], ["O", 0.3197, 0.4801, 0.7848], ["O", 0.818, 0.6386, 0.9503], ["O", 0.7124, 0.551, 0.1177], ["O", 0.6783, 0.305, 0.1076], ["O", 0.2957, 0.8664, 0.3517], ["O", 0.9867, 0.838, 0.1749], ["Ta", 0.0917, 0.0436, 0.7357], ["O", 0.0828, 0.3429, 0.0581], ["O", 0.432, 0.9935, 0.1414], ["Ta", 0.8872, 0.9578, 0.243], ["O", 0.698, 0.8833, 0.5418], ["Ta", 0.5676, 0.5338, 0.6199], ["O", 0.4295, 0.7603, 0.1811], ["O", 0.861, 0.232, 0.9075], ["O", 0.4647, 0.4286, 0.9528], ["O", 0.669, 0.4095, 0.5945], ["O", 0.7427, 0.034, 0.9231], ["Ta", 0.3149, 0.6229, 0.1869], ["Ta", 0.7536, 0.151, 0.8029], ["Ta", 0.3423, 0.1426, 0.5828], ["Ta", 0.7435, 0.2534, 0.2472], ["O", 0.6948, 0.0374, 0.7014], ["Ta", 0.9027, 0.6948, 0.8269], ["O", 0.7959, 0.7887, 0.7427], ["O", 0.9076, 0.4253, 0.5574], ["O", 0.4209, 0.5018, 0.5722], ["O", 0.5829, 0.1807, 0.2779], ["O", 0.5879, 0.9415, 0.3569], ["Ta", 0.6496, 0.7795, 0.4226], ["O", 0.1759, 0.5751, 0.6393], ["Ta", 0.806, 0.9242, 0.659], ["O", 0.9293, 0.8807, 0.5577]]}, "structure_after_r2scan": {"lattice_angstrom": [[11.672, 0.313, -0.054], [0.313, 11.6, -0.353], [-0.054, -0.353, 11.818]], "sites_fractional": [["O", 0.1187, 0.3802, 0.6142], ["Ta", 0.1934, 0.7334, 0.7011], ["O", 0.8647, 0.5629, 0.7359], ["O", 0.5166, 0.6624, 0.9846], ["Ta", 0.2298, 0.3494, 0.3063], ["O", 0.9599, 0.04, 0.0844], ["O", 0.3355, 0.2868, 0.6682], ["Ta", 0.9838, 0.4398, 0.1596], ["O", 0.1618, 0.6774, 0.1714], ["O", 0.9478, 0.82, 0.9316], ["Ta", 0.0033, 0.5091, 0.6493], ["O", 0.8902, 0.4457, 0.0084], ["O", 0.2723, 0.3916, 0.4498], ["O", 0.4781, 0.0371, 0.5775], ["O", 0.4944, 0.203, 0.0549], ["Ta", 0.3962, 0.5715, 0.8882], ["Ta", 0.0645, 0.1428, 0.435], ["Ta", 0.8661, 0.9507, 0.9996], ["O", 0.3096, 0.5959, 0.0195], ["Ta", 0.5563, 0.1016, 0.4523], ["O", 0.2576, 0.0723, 0.704], ["O", 0.4516, 0.2235, 0.4861], ["O", 0.7847, 0.9139, 0.123], ["Si", 0.7688, 0.5218, 0.0004], ["O", 0.3275, 0.2263, 0.2321], ["O", 0.9237, 0.0199, 0.7611], ["O", 0.8153, 0.2377, 0.681], ["O", 0.0198, 0.4225, 0.8027], ["O", 0.6025, 0.7688, 0.2622], ["O", 0.9196, 0.2158, 0.4607], ["O", 0.0534, 0.0913, 0.5944], ["O", 0.4839, 0.5434, 0.187], ["Ta", 0.4587, 0.134, 0.1906], ["O", 0.5286, 0.572, 0.7758], ["O", 0.7738, 0.6732, 0.3869], ["O", 0.4291, 0.0524, 0.3388], ["O", 0.084, 0.1808, 0.8439], ["O", 0.6158, 0.6543, 0.5508], ["O", 0.7249, 0.3495, 0.3867], ["O", 0.2714, 0.7676, 0.5617], ["Ta", 0.577, 0.3219, 0.9788], ["Ta", 0.0015, 0.3167, 0.9074], ["Si", 0.327, 0.7561, 0.4354], ["O", 0.0491, 0.6706, 0.769], ["O", 0.0314, 0.0201, 0.3376], ["O", 0.089, 0.4462, 0.2774], ["O", 0.0241, 0.7158, 0.3502], ["O", 0.6804, 0.438, 0.9368], ["Ta", 0.9048, 0.7494, 0.4531], ["Ta", 0.5645, 0.6569, 0.1343], ["O", 0.2964, 0.6452, 0.3547], ["O", 0.9577, 0.6355, 0.5492], ["O", 0.2903, 0.4536, 0.2055], ["O", 0.6944, 0.1634, 0.4966], ["O", 0.1141, 0.2401, 0.3274], ["O", 0.8154, 0.1186, 0.2557], ["O", 0.6216, 0.2268, 0.8486], ["Ta", 0.4547, 0.8868, 0.2897], ["Ta", 0.7901, 0.3029, 0.5379], ["O", 0.8484, 0.8838, 0.3542], ["O", 0.9564, 0.6046, 0.1631], ["O", 0.8769, 0.3469, 0.2159], ["Si", 0.0334, 0.7104, 0.2119], ["O", 0.1325, 0.887, 0.7418], ["O", 0.2302, 0.1286, 0.4823], ["O", 0.3066, 0.7064, 0.8033], ["O", 0.4686, 0.7589, 0.4308], ["Ta", 0.2724, 0.432, 0.6226], ["O", 0.3071, 0.4851, 0.778], ["O", 0.7999, 0.6391, 0.9419], ["O", 0.7104, 0.5725, 0.1192], ["O", 0.6667, 0.3171, 0.1196], ["O", 0.3086, 0.8731, 0.3632], ["O", 0.9942, 0.8365, 0.174], ["Ta", 0.1014, 0.0514, 0.7334], ["O", 0.0778, 0.3481, 0.0509], ["O", 0.4642, 0.9716, 0.1494], ["Ta", 0.9023, 0.968, 0.2429], ["O", 0.7412, 0.8392, 0.5398], ["Ta", 0.5609, 0.5323, 0.6266], ["O", 0.4068, 0.7532, 0.1825], ["O", 0.8649, 0.2386, 0.9007], ["O", 0.4549, 0.4208, 0.9432], ["O", 0.6595, 0.4022, 0.6054], ["O", 0.7581, 0.038, 0.9166], ["Ta", 0.3115, 0.6112, 0.1895], ["Ta", 0.7624, 0.1513, 0.8016], ["Ta", 0.3453, 0.1419, 0.5885], ["Ta", 0.7415, 0.2649, 0.251], ["O", 0.7119, 0.0371, 0.6858], ["Ta", 0.894, 0.6939, 0.8311], ["O", 0.7995, 0.8035, 0.7577], ["O", 0.8991, 0.4205, 0.5629], ["O", 0.416, 0.5052, 0.5733], ["O", 0.5891, 0.177, 0.2793], ["O", 0.5901, 0.9296, 0.3977], ["Ta", 0.6404, 0.7635, 0.435], ["O", 0.1702, 0.5804, 0.621], ["Ta", 0.8292, 0.9213, 0.6634], ["O", 0.9518, 0.8724, 0.5631]]}, "run_times": ["r²SCAN and HSE06 on the channel's crystal in our DFT code (8 atoms): 40 s on 16 vCPUs (AMD EPYC).", "melt, quench and vibrations of the glass with PET-MAD, 6 runs (100 atoms): 1,555 to 1,980 s each on 4 vCPUs (AMD EPYC).", "r²SCAN relaxation of the glass in our DFT code, 6 runs (100 atoms): 198 to 371 s each on 16 vCPUs (AMD EPYC, Intel Xeon).", "levels of the glass in our DFT code, once with HSE06 and twice with dielectric-dependent PBE0, 6 runs (100 atoms): 230 to 503 s each on 16 vCPUs (AMD EPYC, Intel Xeon).", "melt and quench of the insulator on the channel with PET-MAD, 10 runs (218 atoms): 597 to 1,626 s each on 16 vCPUs (AMD EPYC, Intel Xeon).", "r²SCAN relaxation of the stack in our DFT code, 10 runs (218 atoms): 167 to 745 s each on 16 vCPUs (AMD EPYC, Intel Xeon)."]}